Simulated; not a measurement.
{"formula": "YFe2", "space_group": "Fd-3m", "property": "surface energy and work function", "of": {"face": "(1 0 0)", "termination": "half a plane of Y, with 2 Fe at 0.92 Å beneath it as cut"}, "method": {"name": "r²SCAN on a slab", "program": "dft", "known_error": "In our r²SCAN tests on four faces of Fe and Ni, work functions were 0.25 to 1.0 eV too low, and Fe's mean surface energy matched measurement; other magnets' are untested."}, "notes": ["The slab was started in the crystal's magnetic order, and no other was tried at the face.", "The surface stress is rough: in our test on one face of a metal, it went from 0.8 to 1.9 N/m with the mesh and the thickness.", "The moments are sizes, for each element's outermost atoms, however deep those lie. Each is within a sphere whose radius is about 0.4 of its atom's shortest bond, so a change in that bond at the face changes the value by that alone.", "The cut leaves half of one plane on each side, and a face that ends in a whole plane can have very different values.", "The cut breaks 36.9 Y–Fe (3.05 Å), 14.8 Fe–Fe (2.60 Å) and 7.4 Y–Y (3.19 Å) bonds per nm², for the two new faces together.", "The slab is bare and stoichiometric. A learned potential (PET-OMat) chose its cut and starting positions, from which r²SCAN relaxed it. A reconstruction may have been missed, and no other thickness was tried.", "The remaining notes are on the crystal's structure and ground state.", "r²SCAN puts the magnetic metals Cr, Fe and Co too low in energy beside many of their compounds, so one that has been made can seem unstable, most of all where that element is among its competing phases.", "r²SCAN can give a metal moments that are too large, or that the real one lacks, and can choose the wrong order."], "structure": {"origin_choice": 2, "cell": {"a": 7.36}, "sites": [["Y", "8a", 0.125, 0.125, 0.125], ["Fe", "16d", 0.5, 0.5, 0.5]], "relaxed_in": "r²SCAN", "starting_structure": "a calculated one from the Materials Project", "slab": {"atoms": 36, "thickness_A": 11.0, "surface_cell": {"a": 7.36, "b": 7.36, "gamma": 90.0}}}, "values": {"surface_energy_J_per_m2": 1.54, "work_function_eV": 3.15, "tensile_surface_stress_averaged_over_directions_N_per_m": 0.8, "outer_atoms_move_out_from_slab_middle_A": {"Y": 0.05}, "moment_within_spheres_of_topmost_atoms_μB": {"Y": 0.48, "Fe": 2.77}, "their_moment_within_spheres_in_the_crystal_μB": {"Y": 0.56, "Fe": 2.58}}, "ground_state": {"method": "r²SCAN", "program": "dft", "energy_above_hull_meV_per_atom": 56, "magnetic_order": "ferrimagnetic"}, "notes_on_the_results": {"notes": ["Another cut of this face gives 1.58 J/m², as the mean of its two sides.", "Another cut of this face gives 1.48 J/m²."]}, "run_times": {"this_property": ["The learned potential PET-OMat, first guess at the structure, which DFT may not use (6 atoms): 11 s on 4 vCPUs (Intel Xeon).", "The learned potential PET-OMat, screening and relaxations of candidate slabs, 3 runs (at most 96 atoms): from 30 s (1 face) to 2.4 min (7 faces) on 16 vCPUs (AMD EPYC), summing to 3.5 min.", "r²SCAN relaxation in a fixed cell, 7 runs (spin-polarised, cell with vacuum): from 26 s (18 atoms, 49 k-points, 4 steps) to 3.3 min (48 atoms, 20 k-points, 6 steps) on 16 vCPUs (AMD EPYC), summing to 11 min.", "r²SCAN single point, 11 runs (spin-polarised): from 36 s (18 atoms, 121 k-points, cell with vacuum) to 3.2 min (48 atoms, 48 k-points, cell with vacuum) on 16 vCPUs (AMD EPYC), summing to 18 min.", "r²SCAN single point, 3 runs (6 atoms, spin-polarised): from 89 s (1,936 k-points) to 3.3 min (2,200 k-points) on 4 vCPUs (AMD EPYC), summing to 6.5 min.", "Together these used 9.2 vCPU-hours.", "These runs were for 7 cuts of its faces together."]}}